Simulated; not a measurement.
{"formula": "KPrCr2O8", "space_group": "P-3m1", "property": "refractive index and optical absorption", "method": {"name": "r²SCAN by independent particles, moved to HSE06's gap, without excitons, local fields, phonons or spin–orbit coupling", "program": "our DFT code", "known_error": "We have no test with 4f electrons held in the core, and in our tests on 54 other crystals with direct gaps over 1.2 eV, it missed the refractive index measured below the gap by 3% on average."}, "notes": ["The 4f electrons of Pr are held in the core, so every transition from or to them is missing, and the real crystal can absorb light below these onsets.", "The chromate ion also absorbs light below this gap, by an excitation within the ion, so the gap is no edge of absorption. The onsets and the Abbe number are then too high, and the index too low.", "The onsets share the error of HSE06's gap. We have no test on chromates, and in our tests on 35 oxides of other early transition metals with wide gaps, HSE06 lay 1.0 eV above the measured edge of absorption on average.", "The remaining notes are on the crystal's structure and ground state.", "Pr is calculated as trivalent, with its 4f electrons held in the core, so their moment and levels are left out. Its PAW file is pslibrary's, regenerated with an added f projector that was set by agreement with VASP.", "Pr's filled 4f level can really lie above the anions' bands, and narrow the gap greatly.", "The gap in r²SCAN is usually too narrow, unless a real 4f level lies inside it."], "values": {"refractive_index_at_long_wavelengths": 1.89, "electronic_permittivity": 3.56, "refractive_index_at_589_nm": 1.96, "refractive_index_at_589_nm_by_polarisation": {"across c": 1.95, "along c": 1.99}, "birefringence_at_long_wavelengths": 0.046, "birefringence_at_589_nm": 0.042, "abbe_number": 16, "onset_of_direct_absorption_at_1_per_μm_eV": 4.16, "onset_above_band_gap_eV": 0.06, "onset_of_direct_absorption_at_10_per_μm_eV": 4.21, "direct_absorption_at_589_nm_per_μm": 0, "efficiency_of_an_ideal_solar_cell_0.5_μm_thick_by_direct_absorption_percent": 0.0}, "structure": {"cell": {"a": 5.81, "c": 7.614}, "sites": [["K", "1a", 0, 0, 0], ["Pr", "1b", 0, 0, 0.5], ["Cr", "2d", "1/3", "2/3", 0.2238], ["O", "2d", "1/3", "2/3", 0.0149], ["O", "6i", 0.1782, 0.8218, 0.2963]], "relaxed_in": "r²SCAN", "starting_structure": "a calculated one from the Alexandria database"}, "ground_state": {"method": "r²SCAN", "program": "our DFT code", "energy_above_hull_meV_per_atom": 22, "magnetic_order_without_4f_moments": "none"}, "notes_on_the_results": {"notes": ["Every transition is moved up by 1.09 eV, which makes the least direct gap 4.10 eV, as in HSE06. That is also its band gap.", "The transition across r²SCAN's least direct gap, at Γ, is forbidden or nearly so: its Kane energy 2|p|²/m is under 0.01 eV. The first transition at that point whose mean Kane energy is 1 eV or more lies 0.09 eV higher.", "The polarisations' onsets lie close together: their spread, from where one reaches 1 per μm to where all do, is 0.02 eV.", "Up to 11 eV, the mean ε₂, smoothed by 0.1 eV, has 5 peaks, of which the lowest in energy and the most prominent are 7.0 at 4.6 eV, 4.3 at 6.3 eV, 5.2 at 7.8 eV and 3.0 at 9.4 eV."]}, "run_times": {"this_property": ["Our DFT code, HSE06 single point with band energies (12 atoms, 36 k-points, bands at 3 k-points): 78 s on 16 vCPUs (Intel Xeon).", "Our DFT code, r²SCAN single point with independent-particle optics (12 atoms, 100 k-points, 108 bands, k·p interpolation between the k-points): 78 s on 4 vCPUs (Intel Xeon).", "Our DFT code, r²SCAN single point with independent-particle optics (12 atoms, 100 k-points, 1 k-point for the optics, 37 empty bands): 23 s on 4 vCPUs (Intel Xeon).", "Together these used 28 vCPU-minutes."]}}